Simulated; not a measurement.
{"formula": "PbAl2O4", "space_group": "Ama2", "property": "surface energy and band edges", "of": {"face": "(1 2 0)", "termination": "half a plane of O, with O at 0.70 Å and Al at 0.86 Å beneath it as cut"}, "method": {"name": "r²SCAN on a slab, with HSE06 for the band edges that are marked so", "program": "dft", "known_error": "In our tests on ten faces, ionisation energies were on average 0.4 eV off in HSE06 and 0.8 in r²SCAN, and up to 1.1 and 1.7 too low (MgO), and seven faces' affinities 0.3 and 0.4 eV off on average, and up to 0.9 and 1.2; the surface energy is untested."}, "notes": ["The cut parts groups that share a corner in the crystal, and leaves the bridging O on only one of them. Such a face may bond again in a way that wasn't found, and lie much lower.", "The band edges are the crystal's own, and leave out the face's states in the gap.", "The cut leaves half of one plane on each side, and a face that ends in a whole plane can have very different values.", "The slab is bare and stoichiometric. A learned potential (PET-OMat) chose its cut and starting positions, from which r²SCAN relaxed it, with its middle held. A reconstruction may have been missed.", "The remaining notes are on the crystal's structure and ground state.", "The gap in r²SCAN is typically 20 to 30% too narrow, by our tests.", "With spin–orbit coupling a gap in r²SCAN is usually too narrow, so it needn't be nearer the real one than the gap without."], "caution": "Some of these results are doubtful; see the notes after them.", "structure": {"cell": {"a": 8.467, "b": 9.252, "c": 5.084}, "sites": [["Pb", "4b", 0.25, 0.0299, 0], ["Al", "8c", 0.0542, 0.1718, 0.4687], ["O", "4a", 0, 0, 0.3588], ["O", "4b", 0.25, 0.1856, 0.3501], ["O", "8c", 0.0555, 0.1911, 0.8126]], "relaxed_in": "r²SCAN", "starting_structure": "a measured one from the Crystallography Open Database", "slab": {"atoms": 140, "thickness_A": 20.3, "surface_cell": {"a": 5.08, "b": 19.3, "gamma": 90.0}}}, "values": {"surface_energy_J_per_m2": 1.45, "ionisation_energy_eV": 6.96, "electron_affinity_eV": 2.48, "ionisation_energy_hse06_eV": 7.48, "electron_affinity_hse06_eV": 2.21, "gap_at_face_eV": 2.64, "filled_surface_states_above_valence_top_eV": 1.35, "empty_surface_states_below_conduction_bottom_eV": 0.49, "tensile_surface_stress_averaged_over_directions_N_per_m": -1.0, "outer_atoms_move_out_from_slab_middle_A": {"O": -0.12}}, "ground_state": {"method": "r²SCAN", "program": "dft", "energy_above_hull_meV_per_atom": 6, "magnetic_order": "none"}, "notes_on_the_results": {"notes": ["The gap at the face isn't converged with thickness: a thinner slab's is at most 2.31 eV.", "The cut breaks 6.1 Al–O (1.75 to 1.76 Å) bonds per nm², besides 2.0 Pb–O (2.81 Å) contacts, for the two new faces together.", "The values leave out spin–orbit coupling, which takes the crystal's gap from 4.48 to 4.23 eV, and can move both band edges.", "Another cut of this face gives 1.42 J/m², as the mean of its two sides."]}, "run_times": {"this_property": ["The learned potential PET-OMat, first guess at the structure, which DFT may not use (14 atoms): 14 s on 4 vCPUs (AMD EPYC).", "The learned potential PET-OMat, screening and relaxations of candidate slabs, 4 runs (at most 128 atoms): from 3.0 min (1 face) to 11 min (13 faces) on 16 vCPUs (AMD EPYC), summing to 22 min.", "r²SCAN single point, 23 runs: from 8 s (28 atoms, 16 k-points, cell with vacuum) to 3.2 min (70 atoms, 66 k-points, cell with vacuum) on 16 vCPUs, summing to 17 min.", "r²SCAN single point, 11 runs: from 6 s (14 atoms, 48 k-points) to 38 s (28 atoms, 36 k-points) on 4 vCPUs, summing to 4.8 min.", "r²SCAN relaxation in a fixed cell (28 atoms, 16 k-points, cell with vacuum, 5 steps): 4 s on one H100 GPU.", "r²SCAN relaxation in a fixed cell, 11 runs (cell with vacuum): from 18 s (56 atoms, 8 k-points, 7 steps) to 97 s (140 atoms, 4 k-points, 7 steps) on 16 vCPUs, summing to 8.1 min.", "r²SCAN single point with band energies, 6 runs (cell with vacuum): from 42 s (42 atoms, 16 k-points, bands at 38 k-points) to 2.8 min (140 atoms, 8 k-points, bands at 13 k-points) on 16 vCPUs (AMD EPYC), summing to 9.8 min.", "r²SCAN single point with band energies, 2 runs (14 atoms, bands at 1 k-point): 7 s (32 k-points) and 8 s (48 k-points) on 4 vCPUs (AMD EPYC).", "HSE06 single point with band energies (14 atoms, 32 k-points, bands at 2 k-points): 18 s on 16 vCPUs (AMD EPYC).", "HSE06 single point, 6 runs (cell with vacuum): from 33 s (28 atoms, 9 k-points) to 2.5 min (84 atoms, 3 k-points) on 16 vCPUs (AMD EPYC), summing to 8.1 min.", "Together these used 18 vCPU-hours and 4 s of an H100.", "These runs were for 8 cuts of its faces together."]}}